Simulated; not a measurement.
{"defect": "one of the stack's own As–As bonds", "passivant": "2 F", "place": "1.2 Å into the In₀.₅Ga₀.₅As from interface 1, the upper As-terminated (001) face of In₀.₅Ga₀.₅As under Al₂O₃", "stack": "Al₂O₃ on As-terminated In₀.₅Ga₀.₅As(001)", "series": ["the passivants of one bond (at As100–As103, one of the stack's own As–As bonds) in a stack of Al₂O₃ on As-terminated In₀.₅Ga₀.₅As(001), by the passivant"], "model": "The clean cell has 247 atoms and is 11.8 × 11.7 Å in the plane. It repeats 20 Å of In₀.₅Ga₀.₅As and 12 Å of amorphous Al₂O₃, with no vacuum. The cell is a periodic stack of 20 Å of In₀.₅Ga₀.₅As(001), at its own r²SCAN lattice in the plane, and 12 Å of amorphous Al₂O₃, of about 3.2 g/cm³. The alloy is ordered, with In and Ga in alternate planes that are normal to the interface. The channel's two faces have 13 As–Al and 4 As–H bonds, and 4 As–As between their own atoms. The film has just enough oxygen to close every shell. The learned potentials NEP89 and PET-MAD melted the film and cooled it over about 110 ps, with restraints that kept the faces' chosen bonds, the layers and a small dipole, and kept it from crystallising. It was chosen from several such quenches for a clean gap and a weak field in the channel, in r²SCAN. r²SCAN made and undid 12 defects in it, to let it settle, and relaxed its atoms and its period. A real interface has many local structures, and this is only one model. Its faces' As was allowed to bond to the film's metal but not to O, which sets a large dipole. Seven As atoms there are threefold. In HSE06 the film's bands, and probably its defects' levels with them, lie 1.7 eV lower against the channel than on a cation-terminated (001) face, and the barrier for electrons is 1.1 eV in place of 2.8. Measured barriers are nearer the latter.", "method": "Plane-wave PAW DFT in our DFT code, with waves that fade out about a cutoff of 510 eV and end at 561, the one k-point (¼, ¼, ¼) and 0.01 eV of Gaussian smearing. The meta-GGA r²SCAN and the screened hybrid HSE06 each relaxed all the atoms, at a fixed lattice. The learned potential PET-MAD, which knows no charge, relaxed 44 starts of the bare defect and 56 with the passivant, and proposed their forms. Rough neutral single points, and then the relaxed states' orbitals, suggested which charges could be stable with the Fermi level between about -1.6 and 1.4 eV on HSE06's scale below. No charge past ±4 was tried, nor past ±2 in a cell that differs from the clean one only by an O atom or an added H. r²SCAN relaxed the likeliest forms, and any that were built by rule, with the charge +2, +1 or 0 when bare and +2, +1, 0, −1 or −2 with the passivant. In each charge that the bare defect or the passivated one held, it also relaxed any new form among the lowest two that another learned potential found from those forms and 32 or more distortions. For the bare and the passivated defect that search had two rounds, whose starts and forms are counted together, repeats included. The second had more and other distortions, and handed up to twice as many forms to r²SCAN. HSE06 relaxed the lowest of them, and further starts. Each charge's lowest state was then solved again with a free spin and a search for lower electronic states. A charge counts only if it stays at the defect, and its periodic images are removed by this study's own solution of Komsa and Pasquarello's model for layered dielectrics. The single points are only of the charges that HSE06 holds. So small a cell can't show a shallow level. A layer's band edges are calculated apart, in the same functional on a k-mesh, and lined up by the potential at its inner atoms. They are the bulk material's, and lack a thin layer's confinement, though a monolayer's are those of the lone sheet. A crystal's have r²SCAN's shift from spin–orbit coupling, which nothing else has, and a glass's lie in the tails of its bands. No energy has vibrations or temperature.", "known_errors": "Against 10 measured activation energies of H₂'s reaction with dangling bonds and of the H's loss, with zero-point terms, HSE06 was 0.35 eV off on average (16% of their size). That missed our marks, but beat predicting no change between like cases. The others' mean misses were: HISS 0.36 eV (17%), r²SCAN 0.39 eV (18%). At the Si and Ge of a channel, its barriers counted from H₂ in the gas were on average 0.33 eV too low (21%), and its energies to free an H atom 0.48 eV too high (18%). Some of the measured barriers count from H₂ dissolved in the oxide, which could move that first error by 0.1 eV (6%) either way. Those are all in Si, SiGe, SiC or SiO₂, and no other material's, passivant's or step's energy was checked. r²SCAN's anharmonic X–H stretches were on average 2.6% from 12 measured ones, some of them on free surfaces. That failed our check, as it did no better between like cases than predicting no change. Against 10 measured levels of dangling bonds at Si and SiC under SiO₂, HSE06 was 0.58 eV off on average (28% of the gap). That failed our check, as it did no better between like cases than predicting no change. On Si its +1/0 levels were on average 0.31 eV too low (28%), and its 0/−1 levels 0.13 eV too high (12%). On SiC those of a C adatom over a second-layer C, which may not be the measured centre, were 2.01 eV too high (62%). Against 46 measured levels of main-group defects in bulk crystals, placed in the middle of such stacks' channels, HSE06 gave a value for 43, and was 0.13 eV off on average (7% of the gap). That missed our marks, but beat predicting no change between like cases. Against 24 measured levels of transition metals placed likewise, HSE06 was 0.18 eV off on average (13% of the gap). That passed our check. Against 9 measured levels in insulators, which are less surely assigned, HSE06 gave a value for 7, and was 0.54 eV off on average (8% of the insulator's calculated gap), mostly too low. That missed our marks, but beat predicting no change between like cases. Against 36 measured valence offsets at insulators, HSE06 was 0.73 eV off on average (36% of their size), mostly too low. That missed our marks, but beat predicting no change between like cases. HSE06's isotropic hyperfine couplings were a median of 22% from 9 measured ones. That missed our marks, but beat predicting no change between like cases. This stack's HSE06 barrier for holes from In₀.₅Ga₀.₅As into amorphous Al₂O₃, as a mean over its interfaces, is 1.17 eV (44%) over one laboratory's measurement. This stack's HSE06 barrier for electrons from the valence edge of In₀.₅Ga₀.₅As into amorphous Al₂O₃, as a mean over its interfaces, is 1.76 eV (52%) under the median of 2 laboratories' measurements. A 4×4 k-mesh moved r²SCAN's formation energies of seven defects by up to 0.03 eV (about 1%) in a stack on Si that is 12 Å wide, and a Si vacancy's by 0.18 eV (about 5%) in one of 11 Å. The search for forms had one round unless the method says two, and it can miss a lower one, above all in a glass. After one round, a harder search put some charge over 0.1 eV lower in r²SCAN in 18 of 70 random defects, by 0.55 eV on average (19% of those formation energies) and up to 1.3. After two, a third round did so in 8 of 50 others, by 0.47 eV on average (23% of those formation energies) and up to 1.0. A state with fewer than two unpaired electrons had our DFT code's light search for lower electronic states, and its standard one lowered none of 180 such states. In 139 defects, VASP's r²SCAN levels on the same structures differed by 0.02 eV on average (0.8% of the first layer's HSE06 gap). In 73 cases drawn at random, a wider search from another seed found a passivated form over 0.1 eV lower in r²SCAN for 21, by up to 3.44 eV (74% of its binding energy). In 69 cases, VASP's r²SCAN binding energy on the same structures differed by 0.03 eV on average (0.5%).", "notes": ["In HSE06's charge +2 the passivant has left the defect's own atoms, and bonds to Ga96, Al171 and Al225.", "In HSE06's charge +1 the passivant has left the defect's own atoms, and bonds to Ga96, Al171 and Al225.", "In HSE06's charge 0 the passivant has left the defect's own atoms, and bonds to Al114 and Al180.", "In HSE06's charge −1 the passivant has left the defect's own atoms, and bonds to Al114 and Al180.", "In HSE06's charge −2 the passivant has left the defect's own atoms, and bonds to Al114, Al171 and Al180.", "In HSE06's charge 0 and −1 the named bond is still whole, and another has broken.", "The lone interstitial: In HSE06's charge +1 it brings the new bonds As51–F248 and Ga60–F248. In HSE06's charge −1 it brings the new bonds Ga26–F248 and In29–F248.", "At a level outside the gap of In₀.₅Ga₀.₅As, one of the two charges would in time give its carrier to those bands. It stays at the defect here, since this thin cell's gap is wider or its own atoms hold it.", "With the passivant: In HSE06 these atoms have left their sites in the clean stack, by up to 2.2 Å: in charge +2 and +1, Ga96 and As103; in charge 0, As97, As102 and O246; in charge −1, As102 and O246; in charge −2, O246. The energies and levels of such a charge include that rearrangement.", "With the passivant: In HSE06's charge 0 the stack has rebonded well beyond the defect, and an atom over 5 Å away has moved by over 1 Å. Its energy and levels include that rearrangement.", "The interstitial F that some binding energies count from isn't at the named place in every charge. In HSE06 its charge −1 lies 6.7 Å into the In₀.₅Ga₀.₅As."], "conventions": "Edges, levels and orbitals count from each functional's own valence edge of In₀.₅Ga₀.₅As, where that layer comes nearest to the bare defect, though a lone interstitial inside that layer counts from the edge at its own place. A built-in field makes that edge vary with depth, which moves any energy that changes the charge. A binding energy is what it takes to remove the passivant, and a reaction energy is negative where passivation gives energy off. An energy at an edge or at mid-gap has the Fermi level there in In₀.₅Ga₀.₅As, and each defect in its lowest held charge. Atoms keep their numbers in the clean stack, added ones follow those, and z runs across the layers. Each near atom is at its periodic image nearest the defect, so a bond may cross the cell's edge. An IAO charge is an atom's charge in our DFT code's intrinsic atomic orbitals.", "band_edges_eV": {"HSE06": {"In₀.₅Ga₀.₅As": {"valence": 0.0, "conduction": 0.52}, "amorphous Al₂O₃": {"valence": -4.07, "conduction": 1.37}}, "HISS": {"In₀.₅Ga₀.₅As": {"valence": 0.0, "conduction": 0.84}, "amorphous Al₂O₃": {"valence": -4.67, "conduction": 1.84}}, "TASK": {"In₀.₅Ga₀.₅As": {"valence": 0.0, "conduction": 0.83}, "amorphous Al₂O₃": {"valence": -3.77, "conduction": 2.35}}, "r²SCAN": {"In₀.₅Ga₀.₅As": {"valence": 0.0, "conduction": 0.19}, "amorphous Al₂O₃": {"valence": -3.41, "conduction": 0.96}}, "G₀W₀ from HSE06, in the bulk crystal, on HSE06's scale, with no like correction to the defect's levels": {"known_error": "G₀W₀'s edges aren't shown to be better than the hybrids'. It has no vertex terms or vibrations, its gap of Si is 1.41 eV, or 26% over the 1.12 measured at room temperature, and a start from r²SCAN made seven crystals' gaps 6 to 15% narrower.", "In₀.₅Ga₀.₅As": {"valence": -0.53, "conduction": 0.14}}}, "binding_energy_eV": {"against 2 free F atoms": {"with both in charge +2": {"HSE06": 9.51, "HISS": 9.64}, "with both in charge +1": {"HSE06": 8.79, "HISS": 8.77, "r²SCAN": 9.41}, "with both in charge 0": {"HSE06": 9.55, "HISS": 9.9, "r²SCAN": 10.01}, "at the valence edge": {"HSE06": 9.55, "HISS": 9.83, "r²SCAN": 10.01}, "at mid-gap": {"HSE06": 9.55, "HISS": 9.9, "r²SCAN": 10.01}, "at the conduction edge": {"HSE06": 9.55, "HISS": 9.9, "r²SCAN": 10.01}}, "against 2 separate atoms of interstitial F, as found at one place 8.6 Å into the In₀.₅Ga₀.₅As": {"at the valence edge, where HSE06 gives that the charge +1": {"HSE06": 4.07, "r²SCAN": 3.62}, "at mid-gap, where HSE06 gives that the charge −1": {"HSE06": 3.81, "r²SCAN": 3.43}, "at the conduction edge, where HSE06 gives that the charge −1": {"HSE06": 3.3, "r²SCAN": 3.24}}}, "reaction_energy_at_mid-gap_eV": {"exchanging atoms with F₂ molecules": {"HSE06": -8.0, "HISS": -8.6, "r²SCAN": -8.3}, "from 2 HF, giving off H₂": {"HSE06": -2.19, "HISS": -2.52, "r²SCAN": -2.66}}, "effect on the gap of In₀.₅Ga₀.₅As": {"bare, it is neutral across the gap; with the passivant, it is neutral across the gap": ["HSE06", "r²SCAN"], "bare, it has a deep level in the gap; with the passivant, it is neutral across the gap": ["HISS"], "bare, it is neutral across the gap; with the passivant, it has a deep level in the gap": ["TASK"]}, "lowest_held_charges_as_the_Fermi_level_rises_through_that_gap": {"bare": {"HSE06": ["0"], "HISS": ["+1", "0"], "TASK": ["0"], "r²SCAN": ["0"]}, "passivated": {"HSE06": ["0"], "HISS": ["0"], "TASK": ["0", "−2"], "r²SCAN": ["0"]}}, "charge_transition_levels_eV": {"bare": {"+2/+1": {"HSE06": -0.19, "HISS": -0.19, "TASK": -0.32}, "+1/0": {"HSE06": -0.18, "HISS": 0.07, "TASK": -0.2, "r²SCAN": -0.34}}, "passivated": {"+2/+1, which are never the lowest together in HSE06": {"HSE06": 0.53, "HISS": 0.68, "TASK": 0.5, "r²SCAN": 0.27}, "+2/0": {"HSE06": -0.21, "HISS": -0.19, "TASK": -0.17, "r²SCAN": -0.33}, "+1/0, which are never the lowest together in HSE06": {"HSE06": -0.94, "HISS": -1.06, "TASK": -0.83, "r²SCAN": -0.94}, "0/−1, which are never the lowest together in HSE06": {"HSE06": 1.0, "HISS": 1.19, "TASK": 0.86, "r²SCAN": 0.68}, "0/−2": {"HSE06": 0.69, "HISS": 0.86, "TASK": 0.4, "r²SCAN": 0.43}, "−1/−2, which are never the lowest together in HSE06": {"HSE06": 0.37, "HISS": 0.52, "TASK": -0.07, "r²SCAN": 0.17}}}, "agreement_of_the_functionals": {"spread_of_the_binding_energy_at_mid-gap": "0.46 eV, or 5% of HSE06's binding energy", "all_give_the_reaction_with_the_elements_one_sign": true}, "bare_at_mid-gap_in_HSE06": [{"charge": "0", "net_spin_moment_mu_B": 0, "atoms": [{"atom": "As100", "bonds_angstrom": {"As103": 2.523, "Ga92": 2.531, "In93": 2.626}, "bond_angles_degrees": [96.9, 97.4, 105.5], "iao_charge": -0.14, "iao_charge_in_the_clean_stack": -0.14}, {"atom": "As103", "bonds_angstrom": {"Al171": 2.424, "As100": 2.523, "Ga96": 2.638, "In95": 2.66}, "bond_angles_degrees": [90.1, 107.3, 110.3, 111.0, 115.7, 119.7], "iao_charge": -0.18, "iao_charge_in_the_clean_stack": -0.18}], "distances_across_the_defect_angstrom": {"As100–As103": 2.52}, "largest_move_of_a_host_atom_angstrom": {"within 5 Å": 0.0, "beyond": 0.01}, "included_correction_for_periodic_images_eV": 0.0}], "passivated_in_HSE06": [{"charge": "+2", "net_spin_moment_mu_B": 0, "atoms": [{"atom": "F248", "bonds_angstrom": {"Al225": 1.807, "Ga96": 1.91}, "bond_angles_degrees": [125.8], "iao_charge": -0.49}, {"atom": "F249", "bonds_angstrom": {"Al171": 1.673}, "iao_charge": -0.57}, {"atom": "As100", "bonds_angstrom": {"Ga92": 2.47, "As97": 2.482, "In93": 2.63}, "bond_angles_degrees": [95.0, 96.8, 100.9], "iao_charge": -0.08, "iao_charge_in_the_clean_stack": -0.14}, {"atom": "As103", "bonds_angstrom": {"As88": 2.445, "Ga96": 2.496, "As87": 2.531}, "bond_angles_degrees": [95.8, 107.1, 109.0], "iao_charge": 0.04, "iao_charge_in_the_clean_stack": -0.18}, {"atom": "As87", "bonds_angstrom": {"As103": 2.531, "Ga78": 2.567, "In79": 2.657, "In93": 2.701}, "bond_angles_degrees": [92.0, 101.8, 106.4, 108.5, 117.8, 125.0], "iao_charge": -0.08, "iao_charge_in_the_clean_stack": -0.17}, {"atom": "Ga96", "bonds_angstrom": {"F248": 1.91, "O191": 2.113, "As104": 2.364, "As103": 2.496}, "bond_angles_degrees": [87.8, 88.8, 101.1, 104.2, 120.3, 137.1], "iao_charge": 0.52, "iao_charge_in_the_clean_stack": 0.07}, {"atom": "As88", "bonds_angstrom": {"As103": 2.445, "Ga80": 2.458, "In91": 2.647, "In75": 2.657}, "bond_angles_degrees": [96.6, 102.9, 108.8, 110.6, 114.3, 123.2], "iao_charge": -0.08, "iao_charge_in_the_clean_stack": -0.17}, {"atom": "In95", "bonds_angstrom": {"As84": 2.575, "As98": 2.605, "As85": 2.64}, "bond_angles_degrees": [100.3, 114.2, 128.2], "iao_charge": 0.4, "iao_charge_in_the_clean_stack": 0.25}], "distances_across_the_defect_angstrom": {"As100–As103": 5.54}, "new_bonds_angstrom": {"As87–As103": 2.53, "As88–As103": 2.45, "Ga96–O191": 2.11, "Ga96–F248": 1.91, "As97–As100": 2.48, "Al119–O228": 2.18, "Al171–F249": 1.67, "Al225–F248": 1.81}, "broken_bonds_angstrom": {"As87–Ga96": 4.09, "As88–Ga96": 3.67, "In95–As103": 3.63, "As100–As103": 5.54, "As103–Al171": 4.17, "Al171–O191": 3.33, "Al184–O214": 2.69}, "largest_move_of_a_host_atom_angstrom": {"within 5 Å": 2.16, "beyond": 0.27}, "included_correction_for_periodic_images_eV": 0.13}, {"charge": "+1", "net_spin_moment_mu_B": 1, "atoms": [{"atom": "F248", "bonds_angstrom": {"Al225": 1.795, "Ga96": 1.928}, "bond_angles_degrees": [128.5], "iao_charge": -0.49}, {"atom": "F249", "bonds_angstrom": {"Al171": 1.67}, "iao_charge": -0.57}, {"atom": "As100", "bonds_angstrom": {"Ga92": 2.476, "As97": 2.481, "In93": 2.635}, "bond_angles_degrees": [94.1, 96.7, 102.0], "iao_charge": -0.1, "iao_charge_in_the_clean_stack": -0.14}, {"atom": "As103", "bonds_angstrom": {"As88": 2.451, "Ga96": 2.451, "As87": 2.785}, "bond_angles_degrees": [94.9, 103.0, 106.6], "iao_charge": -0.02, "iao_charge_in_the_clean_stack": -0.18}, {"atom": "As87", "bonds_angstrom": {"Ga78": 2.5, "In79": 2.629, "In93": 2.635, "As103": 2.785}, "bond_angles_degrees": [90.1, 100.4, 105.1, 108.1, 117.2, 128.5], "iao_charge": -0.15, "iao_charge_in_the_clean_stack": -0.17}, {"atom": "Ga96", "bonds_angstrom": {"F248": 1.928, "O191": 2.077, "As104": 2.374, "As103": 2.451}, "bond_angles_degrees": [87.5, 89.3, 100.7, 101.7, 119.6, 138.0], "iao_charge": 0.5, "iao_charge_in_the_clean_stack": 0.07}, {"atom": "As88", "bonds_angstrom": {"As103": 2.451, "Ga80": 2.455, "In91": 2.622, "In75": 2.678}, "bond_angles_degrees": [97.9, 102.8, 107.6, 108.5, 117.1, 123.3], "iao_charge": -0.08, "iao_charge_in_the_clean_stack": -0.17}, {"atom": "In95", "bonds_angstrom": {"As84": 2.621, "As85": 2.645, "As98": 2.705}, "bond_angles_degrees": [96.6, 112.2, 117.3], "iao_charge": 0.33, "iao_charge_in_the_clean_stack": 0.25}], "distances_across_the_defect_angstrom": {"As100–As103": 5.54}, "new_bonds_angstrom": {"As87–As103": 2.78, "As88–As103": 2.45, "Ga96–O191": 2.08, "Ga96–F248": 1.93, "As97–As100": 2.48, "Al119–O228": 2.18, "Al171–F249": 1.67, "Al225–F248": 1.8}, "broken_bonds_angstrom": {"As87–Ga96": 4.2, "As88–Ga96": 3.61, "In95–As103": 3.17, "As100–As103": 5.54, "As103–Al171": 4.04, "Al171–O191": 3.35, "Al184–O214": 2.62}, "largest_move_of_a_host_atom_angstrom": {"within 5 Å": 2.15, "beyond": 0.23}, "hirshfeld_spins": {"As103": 0.22, "As87": 0.19, "In95": 0.07, "Ga78": 0.06}, "hyperfine_couplings_MHz": [{"atom": "As87", "isotope": "As-75", "isotropic": 906.4, "principal_values": [852.1, 861.6, 1005.3]}, {"atom": "As103", "isotope": "As-75", "isotropic": 780.1, "principal_values": [710.3, 715.8, 914.2]}, {"atom": "In95", "isotope": "In-115", "isotropic": 433.5, "principal_values": [408.8, 410.9, 480.8]}, {"atom": "Ga78", "isotope": "Ga-69", "isotropic": 289.4, "principal_values": [275.8, 279.4, 313.1]}], "localised_orbitals": [{"eV": 0.16, "spin": "up", "filling": 1.0, "share_on_the_near_atoms": 0.57, "largest_shares": {"As103": 0.2, "As87": 0.18, "Ga78": 0.06, "In95": 0.06}}, {"eV": 0.78, "spin": "down", "filling": 0.0, "share_on_the_near_atoms": 0.5, "largest_shares": {"As103": 0.14, "As87": 0.12, "In95": 0.1, "Ga78": 0.05}}], "included_correction_for_periodic_images_eV": 0.03}, {"charge": "0", "net_spin_moment_mu_B": 0, "atoms": [{"atom": "F248", "bonds_angstrom": {"Al114": 1.67}, "iao_charge": -0.58}, {"atom": "F249", "bonds_angstrom": {"Al180": 1.677}, "iao_charge": -0.56}, {"atom": "As100", "bonds_angstrom": {"Ga92": 2.513, "As103": 2.515, "In93": 2.644}, "bond_angles_degrees": [98.3, 99.8, 107.7], "iao_charge": -0.18, "iao_charge_in_the_clean_stack": -0.14}, {"atom": "As103", "bonds_angstrom": {"Al171": 2.452, "As100": 2.515, "Ga96": 2.665, "In95": 2.673}, "bond_angles_degrees": [78.8, 105.3, 112.8, 115.6, 118.5, 120.8], "iao_charge": -0.13, "iao_charge_in_the_clean_stack": -0.18}, {"atom": "As102", "bonds_angstrom": {"Al162": 2.436, "As97": 2.571, "Ga94": 2.63, "In91": 2.66}, "bond_angles_degrees": [85.7, 102.3, 105.9, 108.9, 111.5, 139.8], "iao_charge": -0.09, "iao_charge_in_the_clean_stack": -0.33}, {"atom": "Al114", "bonds_angstrom": {"F248": 1.67, "O191": 1.706, "O132": 1.803, "O246": 1.813}, "bond_angles_degrees": [84.5, 97.2, 109.4, 112.6, 121.3, 130.6], "iao_charge": 1.4, "iao_charge_in_the_clean_stack": 1.11}, {"atom": "Al171", "bonds_angstrom": {"O246": 1.745, "O145": 1.751, "O151": 1.796, "As103": 2.452}, "bond_angles_degrees": [91.6, 100.0, 110.6, 111.1, 118.7, 125.0], "iao_charge": 1.1, "iao_charge_in_the_clean_stack": 1.11}, {"atom": "O191", "bonds_angstrom": {"Al210": 1.699, "Al114": 1.706}, "bond_angles_degrees": [114.8], "iao_charge": -0.96, "iao_charge_in_the_clean_stack": -0.89}], "distances_across_the_defect_angstrom": {"As100–As103": 2.52}, "new_bonds_angstrom": {"As97–As102": 2.57, "Al114–F248": 1.67, "Al118–O183": 2.05, "Al119–O228": 2.16, "Al157–O246": 1.87, "O167–Al173": 2.1, "Al180–F249": 1.68}, "broken_bonds_angstrom": {"As102–Al114": 4.35, "Al171–O191": 3.57, "Al180–O246": 2.61, "Al184–O214": 2.67}, "largest_move_of_a_host_atom_angstrom": {"within 5 Å": 1.8, "beyond": 1.61}, "included_correction_for_periodic_images_eV": -0.01, "near_atoms_angstrom": {"As103": [0.12, 0.82, -0.83], "Al171": [-0.06, 1.05, 1.6], "F249": [-0.51, -1.51, 1.16], "In95": [-0.9, -1.42, -1.86], "O246": [0.96, 0.07, 2.62], "F248": [2.2, -1.72, 0.32], "Al114": [2.25, -0.86, 1.76], "O151": [-1.52, 0.63, 2.57], "As100": [-1.82, 2.41, -0.64], "Al180": [-1.35, -1.15, 2.56], "O145": [0.34, 2.75, 1.78], "Ga96": [2.31, 1.63, -2.12], "O191": [3.43, 0.37, 1.75], "As98": [-2.1, -3.47, -0.71], "O128": [-2.93, -1.86, 2.26], "O132": [2.1, -2.01, 3.14], "O154": [-0.46, -1.81, 3.97], "Ga92": [-3.6, 1.63, -2.23], "Al135": [-3.64, -2.97, 1.01], "O148": [-0.47, -4.23, 2.3], "In93": [-0.81, 4.41, -2.05], "Al210": [3.59, 1.22, 3.21], "Ga94": [2.32, -4.41, -2.15], "O116": [2.6, -4.64, 2.13], "As102": [4.43, -3.64, -0.78], "In91": [5.19, -1.46, -2.11], "Al162": [5.13, -3.3, 1.52], "As97": [-5.53, -5.38, -0.9]}}, {"charge": "−1", "net_spin_moment_mu_B": 1, "atoms": [{"atom": "F248", "bonds_angstrom": {"Al114": 1.662}, "iao_charge": -0.58}, {"atom": "F249", "bonds_angstrom": {"Al180": 1.672}, "iao_charge": -0.56}, {"atom": "As100", "bonds_angstrom": {"Ga92": 2.515, "As103": 2.521, "In93": 2.639}, "bond_angles_degrees": [97.8, 99.9, 107.6], "iao_charge": -0.18, "iao_charge_in_the_clean_stack": -0.14}, {"atom": "As103", "bonds_angstrom": {"Al171": 2.449, "As100": 2.521, "In95": 2.666, "Ga96": 2.685}, "bond_angles_degrees": [79.6, 105.8, 113.3, 113.5, 118.5, 121.2], "iao_charge": -0.12, "iao_charge_in_the_clean_stack": -0.18}, {"atom": "As97", "bonds_angstrom": {"Ga90": 2.441, "Al113": 2.472, "In89": 2.637}, "bond_angles_degrees": [113.9, 117.8, 126.7], "iao_charge": -0.27, "iao_charge_in_the_clean_stack": -0.35}, {"atom": "As102", "bonds_angstrom": {"Al162": 2.406, "Ga94": 2.489, "In91": 2.574}, "bond_angles_degrees": [104.7, 107.2, 139.5], "iao_charge": -0.24, "iao_charge_in_the_clean_stack": -0.33}, {"atom": "Al114", "bonds_angstrom": {"F248": 1.662, "O191": 1.705, "O132": 1.809, "O246": 1.817}, "bond_angles_degrees": [84.8, 97.2, 112.8, 114.7, 120.0, 123.8], "iao_charge": 1.4, "iao_charge_in_the_clean_stack": 1.11}, {"atom": "Al171", "bonds_angstrom": {"O246": 1.747, "O145": 1.753, "O151": 1.799, "As103": 2.449}, "bond_angles_degrees": [92.1, 99.0, 109.8, 110.1, 119.6, 126.1], "iao_charge": 1.11, "iao_charge_in_the_clean_stack": 1.11}], "distances_across_the_defect_angstrom": {"As100–As103": 2.52}, "new_bonds_angstrom": {"Al114–F248": 1.66, "Al118–O183": 2.05, "Al119–O228": 2.14, "Al157–O246": 1.86, "O167–Al173": 2.17, "Al180–F249": 1.67}, "broken_bonds_angstrom": {"As102–Al114": 4.23, "Al171–O191": 3.59, "Al180–O246": 2.64}, "largest_move_of_a_host_atom_angstrom": {"within 5 Å": 1.82, "beyond": 0.35}, "hirshfeld_spins": {"As97": 0.39, "As102": 0.27}, "hyperfine_couplings_MHz": [{"atom": "As102", "isotope": "As-75", "isotropic": 579.6, "principal_values": [481.8, 488.9, 768.1]}, {"atom": "As97", "isotope": "As-75", "isotropic": 261.0, "principal_values": [120.8, 129.4, 532.8]}, {"atom": "Ga94", "isotope": "Ga-69", "isotropic": 161.2, "principal_values": [153.6, 156.3, 173.6]}, {"atom": "F248", "isotope": "F-19", "isotropic": 104.9, "principal_values": [94.4, 94.8, 125.6]}], "localised_orbitals": [{"eV": 0.3, "spin": "up", "filling": 1.0, "share_on_the_near_atoms": 0.34, "largest_shares": {"As97": 0.32, "As102": 0.27}}], "included_correction_for_periodic_images_eV": 0.06}, {"charge": "−2", "net_spin_moment_mu_B": 0, "atoms": [{"atom": "F248", "bonds_angstrom": {"Al114": 1.758}, "iao_charge": -0.6}, {"atom": "F249", "bonds_angstrom": {"Al180": 1.804, "Al171": 1.938}, "bond_angles_degrees": [83.6], "iao_charge": -0.53}, {"atom": "As100", "bonds_angstrom": {"Ga92": 2.467, "As97": 2.497, "In93": 2.643}, "bond_angles_degrees": [97.9, 98.6, 99.8], "iao_charge": -0.14, "iao_charge_in_the_clean_stack": -0.14}, {"atom": "As103", "bonds_angstrom": {"Ga96": 2.41, "Al171": 2.461, "In95": 2.595, "Al114": 2.679}, "bond_angles_degrees": [72.7, 101.6, 102.9, 116.4, 119.2, 131.9], "iao_charge": -0.34, "iao_charge_in_the_clean_stack": -0.18}, {"atom": "Al123", "bonds_angstrom": {"O219": 1.749, "O212": 1.76, "O226": 1.767, "O203": 1.828}, "bond_angles_degrees": [92.1, 102.9, 106.1, 109.8, 121.6, 122.6], "iao_charge": 1.35, "iao_charge_in_the_clean_stack": 1.33}, {"atom": "O204", "bonds_angstrom": {"Al138": 1.85, "Al213": 1.856, "Al109": 1.9}, "bond_angles_degrees": [96.2, 104.2, 142.9], "iao_charge": -0.89, "iao_charge_in_the_clean_stack": -0.89}, {"atom": "O137", "bonds_angstrom": {"Al178": 1.772, "Al192": 1.843, "Al138": 2.003}, "bond_angles_degrees": [90.6, 112.7, 152.1], "iao_charge": -0.9, "iao_charge_in_the_clean_stack": -0.89}, {"atom": "Al157", "bonds_angstrom": {"O132": 1.731, "O168": 1.824, "O246": 1.854, "O154": 1.927, "O125": 2.027}, "iao_charge": 1.31, "iao_charge_in_the_clean_stack": 1.31}], "distances_across_the_defect_angstrom": {"As100–As103": 4.77}, "new_bonds_angstrom": {"As97–As100": 2.5, "As103–Al114": 2.68, "Al114–F248": 1.76, "Al118–O183": 2.04, "Al119–O228": 2.23, "O137–Al138": 2.0, "Al157–O246": 1.85, "O167–Al173": 2.15, "Al171–F249": 1.94, "Al180–F249": 1.8}, "broken_bonds_angstrom": {"As100–As103": 4.77, "Al123–O204": 2.49, "O137–Al157": 2.61, "O139–Al155": 2.68, "Al171–O191": 3.39}, "largest_move_of_a_host_atom_angstrom": {"within 5 Å": 1.33, "beyond": 0.55}, "localised_orbitals": [{"eV": -0.13, "spin": "both", "filling": 1.0, "share_on_the_near_atoms": 0.58, "largest_shares": {"As103": 0.32, "As102": 0.08}}], "included_correction_for_periodic_images_eV": 0.21}], "higher_forms_with_the_passivant": {"charge +2": {"r²SCAN": [{"eV_higher": 0.49, "net_spin_moment_mu_B": 0, "new_bonds_angstrom": {"As87–As103": 2.55, "As88–As103": 2.43, "Ga96–O191": 2.11, "Ga96–F248": 1.95, "As97–As100": 2.49, "Al171–F248": 1.83, "Al171–F249": 1.7}, "broken_bonds_angstrom": {"As87–Ga96": 4.11, "As88–Ga96": 3.74, "In95–As103": 3.64, "As100–As103": 5.7, "As103–Al171": 4.09, "Al171–O191": 3.34, "Al184–O214": 2.63}}, {"eV_higher": 0.56, "net_spin_moment_mu_B": 0, "new_bonds_angstrom": {"As87–As103": 2.5, "As88–As103": 2.45, "Ga96–F248": 1.94, "As97–As100": 2.49, "Al171–F248": 1.81, "Al171–F249": 1.71}, "broken_bonds_angstrom": {"As87–Ga96": 3.78, "As88–Ga96": 3.46, "In95–As103": 3.69, "As100–As103": 5.6, "As103–Al171": 4.25, "Al171–O191": 3.29, "Al184–O214": 2.66}}, {"eV_higher": 0.98, "net_spin_moment_mu_B": 0, "new_bonds_angstrom": {"As87–As103": 2.42, "As88–As103": 2.54, "Ga96–F248": 1.98, "As97–As100": 2.49, "Al114–F248": 1.88, "Al119–O228": 2.15, "Al171–F249": 1.68}, "broken_bonds_angstrom": {"As87–Ga96": 4.04, "As88–Ga96": 3.0, "In95–As103": 3.62, "As100–As103": 5.2, "As103–Al171": 4.26, "Al171–O191": 3.18, "Al184–O214": 2.67}}, {"eV_higher": 1.03, "net_spin_moment_mu_B": 0, "new_bonds_angstrom": {"As87–As103": 2.32, "In93–As103": 2.87, "In95–F249": 2.41, "As97–As100": 2.47, "Al171–F248": 1.79, "Al171–F249": 1.75}, "broken_bonds_angstrom": {"As87–Ga96": 3.9, "In95–As103": 3.94, "As100–As103": 3.96, "As103–Al171": 3.58, "Al171–O191": 3.03, "Al184–O214": 2.63}}, {"eV_higher": 1.29, "net_spin_moment_mu_B": 0, "new_bonds_angstrom": {"As87–As103": 2.34, "Ga96–F248": 2.12, "As97–As100": 2.48, "Al114–F248": 1.87, "Al118–O183": 2.09, "Al119–O228": 2.18, "O137–Al138": 2.15, "O167–Al173": 2.15, "Al171–F249": 1.69}, "broken_bonds_angstrom": {"As87–Ga96": 3.87, "In95–As103": 3.79, "As100–As103": 3.99, "As103–Al171": 3.58, "Al171–O191": 3.24, "Al184–O214": 2.57}}]}, "charge +1": {"r²SCAN": [{"eV_higher": 0.39, "net_spin_moment_mu_B": 1, "new_bonds_angstrom": {"As87–As103": 2.36, "In95–F249": 2.4, "As97–As100": 2.49, "Al171–F248": 1.76, "Al171–F249": 1.75}, "broken_bonds_angstrom": {"As87–Ga96": 3.8, "In95–As103": 3.89, "As100–As103": 3.97, "As103–Al171": 3.47, "Al171–O191": 3.07, "Al184–O214": 2.59}}, {"eV_higher": 0.48, "net_spin_moment_mu_B": 1, "new_bonds_angstrom": {"As87–As103": 2.5, "As97–As100": 2.49, "Al114–F248": 1.67, "Al119–O228": 2.17, "Al171–F249": 1.71}, "broken_bonds_angstrom": {"Ga78–As87": 3.61, "As100–As103": 4.47, "As102–Al114": 4.0, "Al171–O191": 3.34, "Al184–O214": 2.56}}, {"eV_higher": 0.55, "net_spin_moment_mu_B": 1, "new_bonds_angstrom": {"As87–As103": 2.38, "In95–F248": 2.39, "As97–As100": 2.5, "Al114–F248": 1.82, "Al119–O228": 2.07, "O137–Al138": 2.12, "Al171–F249": 1.69}, "broken_bonds_angstrom": {"As87–Ga96": 3.64, "In95–As103": 3.64, "As100–As103": 4.09, "As103–Al171": 3.57, "Al171–O191": 3.26}}, {"eV_higher": 0.62, "net_spin_moment_mu_B": 1, "new_bonds_angstrom": {"As87–As103": 2.36, "Ga96–F248": 2.16, "As97–As100": 2.49, "Al114–F248": 1.89, "Al171–F249": 1.75}, "broken_bonds_angstrom": {"As87–Ga96": 3.85, "In95–As103": 3.64, "As100–As103": 3.97, "As103–Al171": 3.59, "Al184–O214": 2.52}}]}, "charge 0": {"r²SCAN": [{"eV_higher": 0.99, "net_spin_moment_mu_B": 0, "new_bonds_angstrom": {"As87–As103": 2.52, "As97–As100": 2.49, "Al114–F248": 1.72, "Al119–O228": 2.08, "Al157–O246": 1.91, "Al171–F249": 1.94, "Al180–F249": 1.8}, "broken_bonds_angstrom": {"Ga78–As87": 3.72, "As100–As103": 4.29, "As102–Al114": 2.85, "Al171–O191": 3.45, "Al184–O214": 2.58}}, {"eV_higher": 1.12, "net_spin_moment_mu_B": 0, "new_bonds_angstrom": {"As87–As103": 2.55, "As97–As100": 2.48, "Al114–F248": 1.87, "Al171–F249": 1.71, "Al236–F248": 2.11}, "broken_bonds_angstrom": {"As87–Ga96": 3.33, "As100–As103": 4.37, "Al171–O191": 3.23, "Al184–O214": 2.66}}, {"eV_higher": 1.17, "net_spin_moment_mu_B": 0, "new_bonds_angstrom": {"As97–As100": 2.49, "As103–F248": 1.9, "Al114–F248": 1.88, "O137–Al138": 2.25, "Al171–F249": 1.71}, "broken_bonds_angstrom": {"As100–As103": 4.54, "Al171–O191": 3.29, "Al184–O214": 2.51}}, {"eV_higher": 1.21, "net_spin_moment_mu_B": 0, "new_bonds_angstrom": {"As87–As103": 2.5, "As97–As100": 2.5, "Al114–F248": 1.66, "Al119–O228": 2.21, "Al171–F249": 1.71}, "broken_bonds_angstrom": {"Ga78–As87": 3.66, "As100–As103": 4.47, "As102–Al114": 4.51, "Al171–O191": 3.31}}, {"eV_higher": 1.25, "net_spin_moment_mu_B": 0, "new_bonds_angstrom": {"As88–As103": 2.49, "Ga96–O191": 2.05, "Ga96–F248": 1.93, "As97–As100": 2.49, "Al119–O228": 2.19, "Al171–F249": 1.67, "Al225–F248": 1.8}, "broken_bonds_angstrom": {"As87–Ga96": 4.21, "As88–Ga96": 3.61, "As100–As103": 5.51, "As103–Al171": 4.03, "Al171–O191": 3.37}}, {"eV_higher": 1.32, "net_spin_moment_mu_B": 0, "new_bonds_angstrom": {"As87–As103": 2.46, "Ga96–F248": 2.09, "As97–As100": 2.49, "Al114–F248": 1.79, "O137–Al138": 2.13, "Al171–F249": 1.7}, "broken_bonds_angstrom": {"As87–Ga96": 3.66, "As100–As103": 4.07, "As103–Al171": 2.93, "Al171–O191": 3.33}}, {"eV_higher": 1.48, "net_spin_moment_mu_B": 0, "new_bonds_angstrom": {"As87–As103": 2.43, "As97–As100": 2.49, "Al171–F248": 1.79, "Al171–F249": 1.72}, "broken_bonds_angstrom": {"As87–Ga96": 3.6, "As100–As103": 3.94, "As103–Al171": 3.31, "Al171–O191": 3.2, "Al184–O214": 2.6}}, {"eV_higher": 1.78, "net_spin_moment_mu_B": 0, "new_bonds_angstrom": {"As100–F248": 1.98, "Al114–F249": 1.75, "Al117–F248": 1.91}}]}, "charge −1": {"HSE06": [{"eV_higher": 0.09, "net_spin_moment_mu_B": 1, "new_bonds_angstrom": {"As97–As100": 2.49, "Al114–F248": 1.72, "Al118–O183": 2.06, "Al119–O228": 2.19, "O137–Al138": 2.05, "Al157–O246": 1.88, "O167–Al173": 2.14, "Al171–F249": 1.91, "Al180–F249": 1.81}, "broken_bonds_angstrom": {"As100–As103": 4.43, "Al123–O204": 2.48, "O137–Al157": 2.45, "O139–Al155": 2.69, "Al171–O191": 3.36, "Al184–O214": 2.53}}], "r²SCAN": [{"eV_higher": 0.07, "net_spin_moment_mu_B": 1, "new_bonds_angstrom": {"As97–As100": 2.51, "Al114–F248": 1.73, "Al118–O183": 2.06, "Al119–O228": 2.09, "Al157–O246": 1.89, "O167–Al173": 2.14, "Al171–F249": 1.96, "Al180–F249": 1.79}, "broken_bonds_angstrom": {"As100–As103": 4.45, "Al171–O191": 3.39}}, {"eV_higher": 0.38, "net_spin_moment_mu_B": 1, "new_bonds_angstrom": {"As97–As100": 2.5, "Al114–F248": 1.9, "Al118–O183": 2.09, "O137–Al138": 2.17, "O167–Al173": 2.14, "Al171–F249": 1.71, "Al236–F248": 2.01}, "broken_bonds_angstrom": {"As100–As103": 4.67, "Al171–O191": 3.2, "Al184–O214": 2.5}}, {"eV_higher": 0.53, "net_spin_moment_mu_B": 1, "new_bonds_angstrom": {"As97–As100": 2.52, "Al114–F248": 1.66, "Al119–O228": 2.21, "Al171–F249": 1.71}, "broken_bonds_angstrom": {"As100–As103": 4.55, "As102–Al114": 4.48, "Al171–O191": 3.31}}, {"eV_higher": 0.68, "net_spin_moment_mu_B": 1, "new_bonds_angstrom": {"Al114–F248": 1.75, "Al117–F249": 1.88, "Al119–F249": 1.92, "O137–Al138": 2.16}}]}, "charge −2": {"HSE06": [{"eV_higher": 0.05, "net_spin_moment_mu_B": 0, "new_bonds_angstrom": {"Al114–F248": 1.66, "Al118–O183": 2.22, "Al119–O228": 2.18, "Al157–O246": 1.85, "Al180–F249": 1.67, "O206–Al234": 2.28}, "broken_bonds_angstrom": {"As102–Al114": 4.26, "Al171–O191": 3.59, "Al180–O246": 2.63}}], "r²SCAN": [{"eV_higher": 0.05, "net_spin_moment_mu_B": 0, "new_bonds_angstrom": {"Al114–F248": 1.66, "Al118–O183": 2.24, "Al119–O228": 2.18, "Al157–O246": 1.85, "Al180–F249": 1.67}, "broken_bonds_angstrom": {"As102–Al114": 4.2, "Al171–O191": 3.61, "Al180–O246": 2.66}}, {"eV_higher": 0.39, "net_spin_moment_mu_B": 0, "new_bonds_angstrom": {"Al114–F249": 1.73, "Al117–F248": 1.8, "Al119–F248": 1.89, "O137–Al138": 2.01}, "broken_bonds_angstrom": {"Al117–O220": 2.89, "O137–Al157": 2.29, "Al155–O164": 2.85}}, {"eV_higher": 0.73, "net_spin_moment_mu_B": 0, "new_bonds_angstrom": {"As97–As100": 2.52, "As103–Al114": 2.62, "Al114–F248": 1.7, "Al118–O183": 2.06, "Al119–O228": 2.2, "O137–Al138": 2.15, "O167–Al173": 2.16, "Al171–F249": 1.71}, "broken_bonds_angstrom": {"As100–As103": 4.99, "As102–Al114": 4.24, "Al171–O191": 3.44}}, {"eV_higher": 0.91, "net_spin_moment_mu_B": 0, "new_bonds_angstrom": {"As97–As100": 2.54, "Al114–F248": 1.66, "Al171–F249": 1.73}, "broken_bonds_angstrom": {"As100–As103": 3.99, "As102–Al114": 4.48, "Al171–O191": 3.32}}]}}, "run_times": ["r²SCAN relaxation in our DFT code, 43 runs (247 to 249 atoms): 98 to 3,282 s each on 16 vCPUs (AMD EPYC, Intel Xeon, Intel Xeon 6975P-C).", "search of the defect's forms with the learned potential PET-MAD, 6 runs (247 to 249 atoms): 203 to 322 s each on 16 vCPUs (AMD EPYC, Intel Xeon).", "r²SCAN single point with a search for lower states in our DFT code, 3 runs (247 atoms): 100 to 141 s each on 32 vCPUs (AMD EPYC).", "r²SCAN rough single points on the proposed forms in our DFT code, 14 runs (247 to 249 atoms): 74 to 394 s each on 16 vCPUs (AMD EPYC, Intel Xeon).", "relaxations with a learned potential, and not DFT, 20 runs (247 to 249 atoms): 5 to 20 s each on one shared H100.", "HSE06 relaxation in our DFT code, 4 runs (247 atoms): 217 to 1,009 s each on 32 vCPUs (AMD EPYC).", "HSE06 single point with a search for lower states in our DFT code, 3 runs (247 atoms): 49 to 54 s each on one H200.", "HSE06 single point with a search for lower states in our DFT code, 9 runs (247 to 249 atoms): 52 to 70 s each on one H100.", "HISS single point with a search for lower states in our DFT code, 4 runs (247 atoms): 69 to 81 s each on one H200.", "TASK single point with a search for lower states in our DFT code, 4 runs (247 atoms): 102 to 189 s each on 32 vCPUs (AMD EPYC, Intel Xeon).", "r²SCAN relaxation in our DFT code, 40 runs (247 to 249 atoms): 13 to 40 s each on one H100.", "r²SCAN single point with a search for lower states in our DFT code, 11 runs (248 to 249 atoms): 15 to 22 s each on one H100.", "HSE06 relaxation in our DFT code, 13 runs (248 to 249 atoms): 23 to 80 s each on one H100.", "HISS single point with a search for lower states in our DFT code, 5 runs (249 atoms): 71 to 100 s each on one H100.", "TASK single point with a search for lower states in our DFT code, 5 runs (249 atoms): 15 to 20 s each on one H100."]}